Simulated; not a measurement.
{"formula": "Rh(NH3)3Cl3", "space_group": "P2_1/m", "property": "Bader charges", "method": {"name": "r²SCAN+rVV10, with Bader's analysis of the density", "program": "our DFT code", "known_error": "In our tests on over 100 crystals, our DFT code's and VASP's mean charges of an element differed by 0.01 e in the median, and by about 0.3 e at most, in perchlorates, where our DFT code's match a calculation with all the electrons."}, "notes": ["A Bader charge is not an oxidation state: in a salt it's usually smaller, and in an alloy it also counts how the atoms share the space.", "Our own script averages the atoms' charges, and gives any maximum of the density on a bond between two like atoms of a non-metal or metalloid to those atoms.", "The remaining notes are on the crystal's structure and ground state.", "In a crystal of molecules, the gap in r²SCAN+rVV10 was typically 35 to 45% narrower than by G₀W₀ in our tests."], "values": {"mean_charges_e": {"Rh": 1.11, "N": -1.08, "H": 0.44, "Cl": -0.61}, "mean_basin_volumes_Å3": {"Rh": 12.9, "N": 13.3, "H": 3.3, "Cl": 29.1}}, "structure": {"cell": {"a": 5.417, "b": 9.691, "c": 6.534, "beta": 94.81}, "sites": [["Rh", "2e", 0.0174, 0.25, 0.2872], ["N", "2e", 0.1982, 0.25, 0.0241], ["N", "4f", 0.2541, 0.0988, 0.4048], ["H", "2e", 0.3869, 0.25, 0.0501], ["H", "4f", 0.1471, 0.1645, 0.9398], ["H", "4f", 0.2328, 0.0113, 0.318], ["H", "4f", 0.2207, 0.0719, 0.5514], ["H", "4f", 0.4361, 0.127, 0.4068], ["Cl", "2e", 0.8124, 0.25, 0.5964], ["Cl", "4f", 0.2498, 0.5757, 0.8568]], "relaxed_in": "r²SCAN+rVV10", "starting_structure": "a calculated one from the Materials Project"}, "ground_state": {"method": "r²SCAN+rVV10", "program": "our DFT code", "energy_above_hull_meV_per_atom": 0, "magnetic_order": "none"}, "run_times": {"this_property": ["Our DFT code, r²SCAN+rVV10 single point with Bader charges (32 atoms, 120 k-points): 16 s on 16 vCPUs (AMD EPYC)."]}}